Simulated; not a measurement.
{"material": "amorphous SiO₂/largely crystalline HfO₂ with an oxide layer of 75% Gd and 25% Sr", "family": "dipole layers between amorphous silica and largely crystalline hafnia", "design": {"dopant": "Sr", "codopant": "Gd", "share": 75}, "added_cations_1e14_per_cm2": {"Gd": 5.44, "Sr": 1.81}, "method": "Learned potentials made this structure. NEP89 quenched the two films, and PET-MAD relaxed them, and then, with every mass set to 25 u, melted the middle of the stack at 5000 K, held it at 3200 K for 4.5 ps, cooled it to 1400 K in 9 ps and then to 100 K, and relaxed it. r²SCAN in VASP at 420 eV (PAW, Γ point, dipole correction) then relaxed it for up to 12 steps, towards 0.12 eV/Å. Atoms tagged 0 stayed where the potentials put them, and those tagged 2 moved as one body. A threshold shift is the vacuum step of a blank, which is the same stack with a layer of HfO₂, less this stack's. The learned potential is poor for open 4f shells, so it melted Y in place of Gd, and only the DFT relaxation tells the two apart. There Gd is trivalent, with its 4f electrons held in the core, so their levels are left out of the gap. Our DFT code has no PAW file of Eu, Gd or Yb with 4f in the core, so VASP calculated these cells. The undoped ones are our DFT code's.", "check_against_measurements": "This method missed its check: for six elements, differences between mean shifts were 0.32 V off, where 0.25 was allowed and predicting no change gives 0.44. That supports a large change's direction, and not its size. The other quantities are unchecked. Measured with Gd alone, in other stacks: about −0.35 V from a cap of unknown dose, though +0.11 V without the gate's silicon overlayer (Caraveo-Frescas et al., Applied Physics Letters, 2012). Measured with Sr alone, in other stacks: the most negative of five caps of unknown dose (Kirsch et al., Applied Physics Letters, 2008), whose shifts were 0.25 to 0.6 V in size (Sivasubramani et al., VLSI Symposium 2007).", "limits": "There is no silicon channel, gate metal or fixed charge, and the layer was put at the interface by hand. The potentials have no explicit long-range electrostatics. PET-MAD's energies favour large dipoles more than r²SCAN's do, so it probably exaggerates differences between layers. The slab's free faces can set its gap. The melt's height is fixed by an assumed volume for each oxide, which the added thickness mostly repeats.", "note": "This is one small glass. Its step scatters from glass to glass by 0.6 to 1.2 V, depending on the layer, so only the mean of many is a prediction. A state's shares are of its weight inside VASP's PAW spheres, and another division would give other shares.", "zero_of_the_shifts": "The blank only adds HfO₂ to HfO₂, which should shift nothing, yet its vacuum step lies 0.26 ± 0.05 V from that of the stack with no layer, for an unknown cause. So the zero of these shifts is unsure by about that much, and those from the blank were mostly more negative than the measured ones.", "threshold_shift_of_all_cells_V": {"mean": -0.618, "standard_error": 0.074, "cells": 128, "mean_from_the_stack_with_no_layer": -0.353}, "r2SCAN": {"vacuum_step_hafnia_less_silica_eV": -0.669, "slab_gap_eV": 4.281, "highest_filled_state_shares": {"Si": 0.0, "O": 0.94, "Hf": 0.06, "Gd": 0.0, "Sr": 0.0}, "lowest_empty_state_shares": {"Si": 0.0, "O": 0.15, "Hf": 0.81, "Gd": 0.04, "Sr": 0.0}, "threshold_shift_V": -1.197, "largest_force_left_eV_per_angstrom": 0.344, "dopants": {"Gd": {"effective_coordination_number": 5.85, "oxygen_bond_angstrom": 2.322, "share_of_its_oxygens_on_Si": 0.57, "share_of_its_oxygens_on_Hf": 0.67}, "Sr": {"effective_coordination_number": 5.55, "oxygen_bond_angstrom": 2.648, "share_of_its_oxygens_on_Si": 0.9, "share_of_its_oxygens_on_Hf": 0.2}}, "Si_O_Si_bridges": 39, "oxygens_on_one_Si": 19, "O_O_bonds": 0}, "structure_from_the_learned_potentials": {"cell_angstrom": [10.5, 10.5, 29.0], "elements": "Si O O O O Si O Si O O O O O O O O Si O O O O Si Si O Si Si Si Si O O O O O O O O O Si O O O Si Si O O O Si O Si Si Si Si O O Si O O O O O O O Si Si O O Si Si O Si O O O O O O O Hf O O O O O O Hf Hf Hf Hf Hf Hf Hf O O Hf Hf Hf Hf Hf Hf Hf Hf Hf Hf O O O O O Hf O O O Hf O O Hf O O O O O O O O O O O O O Hf O O Hf O O O O O Hf O O O O O O Gd O Gd O Gd Gd O O O Sr Gd O Gd O Sr O O O", "tags": "0000011001100101111111111000100010000001101111100111010010010100111111102211121211121211122221211111122122122111212211122212221222112222111221121111111111111111111", "positions_angstrom": [[9.438, 1.567, 7.266], [3.667, 6.087, 7.426], [10.252, 8.343, 5.646], [7.912, 2.169, 7.419], [0.241, 3.894, 8.547], [4.196, 6.207, 14.84], [2.18, 9.62, 15.895], [0.986, 3.529, 7.174], [6.335, 0.138, 7.181], [3.109, 2.459, 12.787], [3.656, 7.402, 13.893], [3.45, 8.221, 8.949], [4.907, 9.695, 5.289], [1.52, 1.722, 10.848], [9.073, 8.654, 8.145], [3.36, 3.288, 18.029], [10.14, 7.797, 12.273], [6.916, 0.555, 10.974], [1.455, 5.641, 10.149], [5.194, 0.847, 13.954], [5.042, 5.044, 14.052], [6.486, 6.588, 10.596], [8.374, 1.096, 11.428], [10.056, 8.089, 10.658], [0.063, 5.193, 9.559], [6.342, 1.71, 7.536], [2.511, 9.424, 8.359], [1.383, 8.343, 5.849], [9.725, 0.385, 10.852], [2.467, 2.821, 7.296], [5.47, 8.047, 7.229], [5.261, 2.635, 6.72], [5.691, 2.775, 11.758], [9.355, 0.16, 6.486], [1.267, 4.969, 6.5], [10.402, 2.577, 6.41], [9.43, 6.233, 8.886], [3.481, 10.419, 5.701], [10.253, 1.352, 8.66], [1.627, 10.112, 9.528], [5.284, 6.512, 9.469], [2.72, 5.62, 6.179], [3.162, 9.6, 17.304], [9.773, 4.709, 10.986], [5.914, 1.988, 9.083], [5.861, 7.088, 11.984], [2.887, 1.238, 11.702], [7.583, 8.795, 5.9], [6.082, 9.27, 6.365], [5.67, 1.618, 10.635], [5.85, 8.342, 16.292], [9.043, 7.69, 9.437], [2.229, 6.995, 5.415], [2.804, 5.76, 15.558], [9.071, 9.065, 6.557], [2.196, 9.582, 5.13], [8.75, 7.256, 12.809], [1.453, 8.596, 7.455], [3.56, 4.339, 5.513], [7.527, 7.673, 9.986], [3.37, 10.364, 7.341], [0.969, 6.976, 12.752], [4.518, 7.212, 8.238], [3.714, 2.834, 6.2], [8.386, 2.681, 11.211], [7.184, 5.12, 10.767], [9.841, 0.012, 13.8], [8.308, 4.27, 11.572], [2.687, 10.384, 12.559], [0.526, 0.776, 9.944], [4.17, 0.94, 10.708], [3.457, 1.497, 5.27], [0.205, 9.777, 21.843], [3.71, 2.003, 22.051], [0.439, 4.214, 18.115], [6.977, 2.652, 14.726], [3.994, 2.718, 15.405], [7.208, 0.531, 23.432], [5.101, 5.765, 19.446], [7.204, 9.776, 21.845], [5.437, 3.296, 20.24], [8.852, 8.587, 20.247], [2.062, 2.942, 20.226], [5.456, 6.938, 23.863], [6.943, 4.716, 19.688], [3.708, 0.529, 23.43], [6.946, 0.396, 14.833], [7.193, 9.324, 19.46], [9.061, 7.188, 17.374], [1.956, 8.368, 22.327], [8.957, 3.121, 22.347], [8.955, 4.495, 23.816], [1.958, 1.681, 23.867], [8.735, 3.875, 15.198], [5.457, 8.368, 22.327], [0.075, 5.246, 19.656], [0.258, 9.048, 19.5], [8.651, 2.218, 18.6], [5.209, 2.941, 13.733], [3.651, 4.217, 19.774], [3.694, 7.371, 19.697], [7.206, 5.787, 23.442], [3.706, 5.788, 23.441], [5.451, 8.48, 20.145], [8.956, 6.936, 23.862], [5.455, 9.742, 23.794], [9.113, 2.369, 16.619], [1.954, 4.495, 23.816], [5.458, 3.119, 22.348], [10.461, 7.188, 16.066], [0.54, 0.927, 14.318], [2.002, 8.377, 20.29], [0.206, 5.787, 23.44], [8.52, 5.852, 18.975], [3.705, 4.527, 21.862], [0.208, 0.531, 23.43], [9.43, 9.176, 17.847], [3.723, 0.593, 17.936], [0.14, 7.119, 18.831], [0.206, 4.529, 21.861], [5.456, 4.496, 23.816], [7.207, 4.529, 21.861], [3.308, 8.106, 17.969], [0.207, 2.006, 22.052], [8.96, 9.74, 23.795], [1.955, 6.937, 23.861], [8.978, 10.145, 15.124], [3.707, 7.251, 22.046], [0.206, 7.25, 22.044], [8.957, 8.366, 22.328], [6.983, 3.474, 18.129], [10.434, 1.227, 18.845], [1.959, 3.12, 22.347], [8.958, 1.68, 23.869], [7.206, 7.25, 22.044], [7.209, 2.005, 22.053], [6.888, 8.212, 17.595], [8.896, 3.55, 20.128], [1.997, 1.651, 18.594], [5.46, 1.68, 23.87], [1.958, 9.742, 23.796], [2.327, 5.756, 19.734], [1.627, 10.045, 18.259], [3.702, 9.776, 21.842], [10.47, 9.214, 13.078], [10.447, 0.344, 16.627], [8.189, 5.671, 15.852], [1.689, 4.018, 16.331], [8.16, 4.519, 13.176], [2.839, 0.899, 14.62], [1.565, 7.661, 14.825], [0.155, 4.066, 14.749], [5.354, 6.811, 15.863], [6.597, 0.688, 16.646], [3.564, 8.175, 11.668], [7.092, 6.622, 13.892], [1.592, 1.846, 16.646], [5.243, 2.218, 17.249], [8.543, 0.731, 13.024], [1.326, 4.505, 12.346], [6.693, 8.752, 14.94], [7.498, 0.719, 19.208], [4.617, 9.366, 16.398]]}, "structure_after_r2SCAN": {"cell_angstrom": [10.5, 10.5, 29.0], "elements": "Si O O O O Si O Si O O O O O O O O Si O O O O Si Si O Si Si Si Si O O O O O O O O O Si O O O Si Si O O O Si O Si Si Si Si O O Si O O O O O O O Si Si O O Si Si O Si O O O O O O O Hf O O O O O O Hf Hf Hf Hf Hf Hf Hf O O Hf Hf Hf Hf Hf Hf Hf Hf Hf Hf O O O O O Hf O O O Hf O O Hf O O O O O O O O O O O O O Hf O O Hf O O O O O Hf O O O O O O Gd O Gd O Gd Gd O O O Sr Gd O Gd O Sr O O O", "tags": "0000011001100101111111111000100010000001101111100111010010010100111111102211121211121211122221211111122122122111212211122212221222112222111221121111111111111111111", "positions_angstrom": [[9.438, 1.567, 7.266], [3.667, 6.087, 7.426], [10.252, 8.343, 5.646], [7.912, 2.169, 7.419], [0.241, 3.894, 8.547], [3.97, 5.874, 14.811], [1.684, 9.289, 15.85], [0.986, 3.529, 7.174], [6.335, 0.138, 7.181], [3.004, 2.202, 12.79], [3.318, 6.992, 13.831], [3.45, 8.221, 8.949], [4.907, 9.695, 5.289], [1.383, 1.605, 10.9], [9.073, 8.654, 8.145], [2.914, 2.953, 17.967], [9.941, 7.603, 12.287], [6.789, 0.464, 10.876], [1.416, 5.661, 10.197], [5.088, 0.572, 13.666], [4.894, 4.758, 14.064], [6.415, 6.488, 10.548], [8.26, 0.977, 11.312], [9.968, 7.969, 10.683], [0.029, 5.179, 9.577], [6.342, 1.71, 7.536], [2.511, 9.424, 8.359], [1.383, 8.343, 5.849], [9.585, 0.224, 10.713], [2.467, 2.821, 7.296], [5.47, 8.047, 7.229], [5.261, 2.635, 6.72], [5.549, 2.687, 11.7], [9.355, 0.16, 6.486], [1.267, 4.969, 6.5], [10.402, 2.577, 6.41], [9.43, 6.233, 8.886], [3.481, 10.419, 5.701], [10.253, 1.352, 8.66], [1.574, 10.064, 9.505], [5.247, 6.421, 9.406], [2.72, 5.62, 6.179], [2.683, 9.313, 17.246], [9.705, 4.617, 10.937], [5.86, 1.977, 9.056], [5.699, 6.853, 11.926], [2.791, 1.032, 11.645], [7.583, 8.795, 5.9], [6.082, 9.27, 6.365], [5.545, 1.543, 10.576], [5.416, 8.264, 16.191], [8.972, 7.664, 9.425], [2.229, 6.995, 5.415], [2.636, 5.316, 15.538], [9.071, 9.065, 6.557], [2.196, 9.582, 5.13], [8.499, 7.197, 12.798], [1.453, 8.596, 7.455], [3.56, 4.339, 5.513], [7.45, 7.614, 9.963], [3.37, 10.364, 7.341], [0.657, 6.649, 12.82], [4.518, 7.212, 8.238], [3.714, 2.834, 6.2], [8.318, 2.567, 11.1], [7.142, 5.024, 10.607], [9.719, -0.187, 13.661], [8.207, 4.157, 11.46], [2.588, 10.129, 12.4], [0.439, 0.681, 9.931], [4.031, 0.896, 10.574], [3.457, 1.497, 5.27], [-0.314, 9.461, 21.72], [3.191, 1.687, 21.928], [-0.237, 3.745, 18.136], [6.86, 2.369, 14.443], [3.935, 2.223, 15.37], [6.689, 0.215, 23.308], [4.638, 5.444, 19.373], [6.685, 9.461, 21.721], [4.965, 2.964, 20.102], [8.357, 8.387, 20.044], [1.542, 2.675, 20.127], [4.937, 6.622, 23.739], [6.455, 4.399, 19.587], [3.189, 0.214, 23.307], [6.788, 0.17, 14.632], [6.634, 9.137, 19.436], [8.951, 6.566, 17.265], [1.437, 8.052, 22.204], [8.438, 2.806, 22.224], [8.436, 4.18, 23.693], [1.439, 1.365, 23.744], [8.444, 3.588, 15.012], [4.938, 8.052, 22.204], [-0.479, 4.814, 19.675], [-0.209, 8.664, 19.328], [8.301, 1.979, 18.429], [5.011, 2.659, 13.677], [3.182, 3.911, 19.664], [3.211, 7.055, 19.578], [6.687, 5.472, 23.318], [3.187, 5.472, 23.318], [4.919, 8.167, 20.084], [8.437, 6.621, 23.739], [4.936, 9.426, 23.671], [8.758, 2.101, 16.447], [1.435, 4.18, 23.693], [4.939, 2.804, 22.225], [10.564, 6.073, 16.291], [0.41, 0.702, 14.222], [1.522, 8.052, 20.167], [-0.313, 5.471, 23.317], [8.061, 5.496, 18.89], [3.186, 4.212, 21.739], [-0.312, 0.215, 23.307], [9.326, 8.521, 17.451], [3.298, 0.237, 17.954], [-0.308, 6.678, 18.93], [-0.314, 4.213, 21.737], [4.937, 4.18, 23.692], [6.688, 4.214, 21.738], [2.923, 7.796, 17.817], [-0.312, 1.69, 21.928], [8.44, 9.424, 23.672], [1.436, 6.621, 23.737], [8.76, 9.847, 14.894], [3.188, 6.935, 21.922], [-0.313, 6.935, 21.92], [8.438, 8.051, 22.204], [6.616, 3.205, 18.021], [9.952, 0.808, 18.72], [1.44, 2.804, 22.224], [8.439, 1.364, 23.746], [6.687, 6.935, 21.921], [6.69, 1.69, 21.93], [6.241, 8.268, 17.601], [8.402, 3.218, 20.074], [1.56, 1.32, 18.545], [4.94, 1.364, 23.746], [1.439, 9.427, 23.672], [1.893, 5.433, 19.539], [1.207, 9.722, 18.194], [3.183, 9.46, 21.719], [10.392, 9.012, 12.996], [10.133, 0.034, 16.49], [7.944, 5.399, 15.753], [1.162, 3.865, 16.396], [7.989, 4.392, 13.052], [2.794, 0.43, 14.545], [1.324, 7.211, 14.919], [-0.144, 3.717, 14.592], [5.037, 6.669, 15.797], [6.288, 0.466, 16.396], [2.888, 7.533, 11.492], [6.809, 6.486, 13.849], [1.19, 1.607, 16.658], [4.906, 1.808, 17.368], [8.464, 0.589, 12.884], [1.103, 4.076, 12.438], [6.34, 8.597, 14.875], [7.029, 0.509, 19.013], [4.089, 9.221, 16.159]]}, "run_times": ["melt and quench of 2 cells with the learned potential PET-MAD, 64 runs (163 atoms): 2,127 to 6,183 s each on 4 vCPUs (AMD EPYC, Intel Xeon).", "r²SCAN relaxation in VASP, 128 runs (163 atoms): 764 to 6,133 s each on 16 vCPUs (AMD EPYC, Intel Xeon).", "HSE06 single point in VASP, 4 runs (163 atoms): 1,410 to 1,821 s each on 16 vCPUs (AMD EPYC, Intel Xeon)."]}